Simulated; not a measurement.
{"formula": "CsYGeI6", "space_group": "P312", "property": "relaxed structure and formation energy", "method": {"name": "r²SCAN+rVV10", "program": "our DFT code"}, "notes": ["A learned potential took the relaxation's first steps, and DFT finished it. No distortion of lower symmetry was looked for, except any that an order of spins or orbitals brings, so the crystal may be unstable against one.", "The values with spin–orbit coupling rest on a further run, with no atom moved. All the others leave it out. In our tests on six compounds, our DFT code and VASP differed by 0.01 eV per atom on average in the coupling's effect on the formation energy.", "The hull is built from a list of measured and predicted phases of these elements, in the same method. Most of those were relaxed by a learned potential and then loosely by DFT, which in a few left the potential's cell as it was.", "In our tests the cohesive energies of 22 transition metals missed by 0.4 eV per atom on average, and a compound carries its elements' errors in proportion.", "Our list of phases has no other structure of this formula, so none was compared.", "The gap of a halide in r²SCAN+rVV10 is typically 25 to 35% too narrow, by our tests.", "With spin–orbit coupling a gap in r²SCAN+rVV10 is usually too narrow, so it needn't be nearer the real one than the gap without."], "values": {"formation_energy_eV_per_atom": -1.194, "energy_above_hull_meV_per_atom": 48, "cohesive_energy_eV_per_atom": 3.18, "band_gap_eV": 3.26, "gap_is_direct": false, "least_direct_gap_eV": 3.27, "density_g_per_cm3": 4.02, "volume_Å3_per_atom": 48.41, "magnetic_order": "none", "formation_energy_with_spin_orbit_eV_per_atom": -1.178, "band_gap_with_spin_orbit_eV": 3.08, "least_direct_gap_with_spin_orbit_eV": 3.08, "dimensions_of_bonding": 3, "is_polar": false, "nearest_neighbours_Å": {"Ge–I": 2.99, "Y–I": 3.02, "Cs–I": 3.76}, "neighbours": {"Cs": "6 I at 3.76 Å [CsI₆ octahedron, angles 81 to 99°]", "Y": "6 I at 3.02 Å [YI₆ octahedron, angles 84 to 96°]", "Ge": "6 I at 2.99 Å [GeI₆ octahedron, angles 85 to 96°]", "I": "1 Ge at 2.99 Å, 1 Y at 3.02 Å and 1 Cs at 3.76 Å"}, "lowest_mixture_of_other_formulas": [{"formula": "Cs3Y2I9", "space_group": "R-3c", "share_of_atoms": 0.518, "formation_energy_eV_per_atom": -1.732, "structure_is_by_analogy": true}, {"formula": "GeI2", "space_group": "P-3m1", "share_of_atoms": 0.333, "formation_energy_eV_per_atom": -0.309}, {"formula": "YI3", "space_group": "R-3", "share_of_atoms": 0.148, "formation_energy_eV_per_atom": -1.624, "structure_is_from": "the Materials Project"}], "energy_above_that_mixture_meV_per_atom": 48}, "structure": {"cell": {"a": 7.715, "c": 8.451}, "sites": [["Cs", "1a", 0, 0, 0], ["Y", "1d", "1/3", "2/3", 0.5], ["Ge", "1f", "2/3", "1/3", 0.5], ["I", "6l", 0.368, 0.003, 0.7059]], "relaxed_in": "r²SCAN+rVV10", "before_relaxation": {"source": "a calculated one from the Alexandria database", "space_group": "P312", "cell": {"a": 7.879, "c": 8.675}, "sites": [["Cs", "1a", 0, 0, 0], ["Y", "1d", "1/3", "2/3", 0.5], ["Ge", "1f", "2/3", "1/3", 0.5], ["I", "6l", 0.374, 0.0014, 0.7021]]}}, "notes_on_the_results": {"notes": ["Through its 6 I, Y shares edges with 3 Ge. Through its 6 I, Ge shares edges with 3 Y. That count leaves out Cs.", "The formation energy is relative to bcc Cs, hcp Y (ferromagnetic in r²SCAN+rVV10, unlike the real metal; the moments lower that metal by about 40 meV per Y atom), diamond Ge and solid I₂.", "The Cs₃Y₂I₉ in the mixture lies 2 meV per atom below a measured form, which is in space group P6_3/mmc (COD 4344299).", "No moments survive from a start with parallel spins.", "The band gap is indirect, from a point near k = (0.18, 0.18, 0.44) to a point near k = (0.33, 0.33, 0.33). At their nearest, the two edges' k-points lie 0.27 Å⁻¹ apart. The least direct gap lies at a point near k = (0.33, 0.33, 0.39). Here k is in the reciprocal axes of the conventional cell."], "on_the_method": {"known_error": "On compounds with a large volume per atom in our tests, it missed measured formation enthalpies by 0.06 eV per atom and volumes by 1.7% on average. Its competing phases and elements may have used any of our builds. Put on one zero, their energies agreed within 0.13 meV per atom in nine of ten, but about one magnetic run in fifty ended in another state."}}, "run_times": {"relaxation_and_ground_state": ["The learned potential PET-MAD, first guess at the structure, which DFT may not use (9 atoms): 12 s on 4 vCPUs (Intel Xeon).", "Our DFT code, r²SCAN+rVV10 single point, 2 runs (9 atoms, 3×3×3 k-mesh): 18 s and 34 s (spin-polarised) on 4 vCPUs (Intel Xeon).", "Our DFT code, r²SCAN+rVV10 relaxation (9 atoms, 3×3×3 k-mesh, 7 steps): 43 s on 4 vCPUs (Intel Xeon).", "Our DFT code, r²SCAN+rVV10 relaxation (9 atoms, 5×5×5 k-mesh, 2 steps): 13 s on 16 vCPUs (Intel Xeon).", "Our DFT code, r²SCAN+rVV10 single point with band energies (9 atoms, 3×3×3 k-mesh, bands at 40 k-points): 12 s on 16 vCPUs (Intel Xeon).", "Our DFT code, r²SCAN+rVV10 single point with band energies (9 atoms, 3×3×3 k-mesh, bands at 31 k-points): 44 s on 4 vCPUs (Intel Xeon).", "Our DFT code, r²SCAN+rVV10+SOC single point with band energies, 2 runs (9 atoms, 3×3×3 k-mesh): 13 s (bands at 13 k-points) and 40 s (with a search for the band edges over many further k-points) on 16 vCPUs.", "Together these used 31 vCPU-minutes."]}}